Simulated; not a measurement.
{"formula": "Y4Ag2GaAl", "space_group": "R-3m", "property": "optical response and colour of a metal", "method": {"name": "r²SCAN", "program": "dft", "known_error": "In our tests on 21 metals, its reflectance near 633 nm missed the measured one by 4 percentage points in the median, but by 19 to 28 in copper, TiN and AuAl₂, and in an earlier test by 38 in VN."}, "notes": ["The spectrum is that of independent particles, without local fields or spin–orbit coupling. The free electrons' damping isn't calculated, but taken as 0.1 eV. The transitions between bands are smeared by 0.1 eV, and their lifetimes, which would smooth peaks and dips, are left out.", "A reflectance is a flat surface's at normal incidence, and the colour is that of its mirror reflection in daylight. They and ε are means over polarisations. The film is free-standing and has that mean ε, and the sunlight is AM1.5G. The sphere is far smaller than the wavelength, and a value for a range is a mean over photon energy. The dip is the lowest clear local minimum from 390 to 750 nm, and its place is only rough.", "r²SCAN puts the filled d bands of Ag too high, so any transitions from them begin too low, in a true metal by some tenths of an eV.", "The lowest plasmon is taken as the first energy at which ε₁ rises through zero with an ε₂ under 2, or under 5 if that zero is sharp. The strongest peak of energy loss can lie far higher."], "values": {"unscreened_plasma_energy_of_free_electrons_eV": 2.78, "polarisation_of_plasmon_and_onset": "none, as they are those of the mean ε", "lowest_plasmon_eV": 5.11, "interband_onset_eV": null, "reflectance_percent": {"450 nm": 48, "550 nm": 46, "633 nm": 52, "650 nm": 53}, "permittivity_at_633_nm": {"ε1": -1.2, "ε2": 16}, "dip_in_reflectance": {"wavelength_nm": 390, "reflectance_percent": 42}, "interband_ε2": {"0.5 eV": 39, "0.75 eV": 42, "1 eV": 19, "1.25 eV": 23, "1.5 eV": 23, "2 eV": 15, "3 eV": 11, "5 eV": 4.2}, "plasmonic_quality_−ε1/ε2_at_633_nm": 0.07, "colour_CIELAB": {"L*": 74, "a*": 3, "b*": 0, "C*": 3}, "sunlight_absorbed_by_an_opaque_piece_percent": 48, "daylight_through_a_10_nm_film_percent": 30, "width_of_hyperbolic_range_eV": 0.0, "absorption_of_a_small_sphere_in_water_um2_per_um3": {"400 to 700 nm": 18, "700 to 1350 nm": 6.0}, "mean_interband_ε2_from_800_to_2500_nm": 30}, "structure": {"cell": {"a": 5.12, "c": 25.112}, "sites": [["Y", "6c", 0, 0, 0.1227], ["Y", "6c", 0, 0, 0.3732], ["Ag", "6c", 0, 0, 0.2446], ["Ga", "3a", 0, 0, 0], ["Al", "3b", 0, 0, 0.5]], "relaxed_in": "r²SCAN", "starting_structure": "a calculated one from the Alexandria database"}, "ground_state": {"method": "r²SCAN", "program": "dft", "energy_above_hull_meV_per_atom": 16, "magnetic_order": "none"}, "notes_on_the_results": {"notes": ["The mean ε₁ first rises through zero at 0.42 eV, but with an ε₂ of 37 that is too damped to count as a plasmon. The lowest zero that is sharp, or has little loss, is the plasmon at 5.11 eV. By axis, the lowest plasmons are: 5.12 eV (a zero at 0.42 eV is too damped) across c and 5.10 eV (a zero at 0.42 eV is too damped) along c.", "Up to 8 eV, the mean ε₂ of the transitions between bands has local peaks of 51 at 0.6 eV, 25 at 1.4 eV and 6.9 at 5.8 eV. It is already over 1 at 0.3 eV, the lowest energy that is looked at, so no onset is given. A clear window, in which it stays under 1 just above the plasmon, is looked for only where the plasmon lies under 5 eV.", "Between 0.5 and 5 eV, a small sphere of it in water absorbs with its most prominent peak at 4.95 eV, where its cross-section for each volume is 98 μm² per μm³ and ε is −1.5 + 4.5i for the polarisation that absorbs most. The sphere's plasmon needs ε₁ near −3.5 and a small ε₂.", "From 5.51 eV to 5.56 eV, ε₁ is negative for one polarisation and positive for another. But to count as hyperbolic it has to be larger in size than ε₂ in both, and no such range is 0.05 eV wide. Within that stretch it comes nearest at 5.54 eV, where ε is −0.09 + 6.2i across c and 0.13 + 6.8i along c."]}, "run_times": {"this_property": ["r²SCAN single point with independent-particle optics (8 atoms, 392 k-points, 124 bands, k·p interpolation between the k-points): 95 s on 4 vCPUs (AMD EPYC)."]}}